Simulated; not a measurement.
{"formula": "Zr2Cr3Fe", "space_group": "C2/m", "property": "magnetic ground state among collinear orders", "method": {"name": "r²SCAN", "program": "dft", "known_error": "On metals of V to Ni other than oxides and halides in our tests, it told rightly whether a magnet has a net moment or is an antiferromagnet in 82 of 96, made strong magnets' net moments 14% too large on average, and gave moments to 13 of 22 that have no magnetic order. Its competing phases and elements may have used any of our builds. Put on one zero, their energies agreed within 0.13 meV per atom in nine of ten, but about one magnetic run in fifty ended in another state."}, "notes": ["The moments are spins alone, and a site's is that within a sphere whose radius is about 0.4 of its atom's shortest bond.", "A label such as Cr2 counts that element's sites, in the structure's order.", "Moments that are too large can reverse the polarisation's sign, as they do in iron.", "r²SCAN puts the magnetic metals Cr, Fe and Co too low in energy beside many of their compounds, so one that has been made can seem unstable, most of all where that element is among its competing phases.", "In our tests r²SCAN made most magnetic metals' net moments too large, a few by over half. A weak moment can be several times too large, and even a large one may not be real.", "r²SCAN's large moments on Cr made several metals' volumes over 5% too large in our tests."], "caution": "Some of these results are doubtful; see the notes after them.", "structure": {"cell": {"a": 8.645, "b": 5.369, "c": 5.24, "beta": 126.79}, "sites": [["Zr", "4i", 0.374, 0, 0.1255], ["Cr", "2a", 0, 0, 0], ["Cr", "4f", 0.25, 0.25, 0.5], ["Fe", "2c", 0, 0, 0.5]], "relaxed_in": "r²SCAN", "starting_structure": "a calculated one from the Alexandria database"}, "values": {"magnetic_order": "ferrimagnetic", "kind_of_order_is_decided_in_this_method": true, "net_moment_μB_per_formula_unit": 0.24, "magnetisation_T": 0.028, "site_moments_μB": {"Zr": -0.05, "Cr2": 2.57, "Cr1": -2.61, "Fe": -2.53}, "spin_polarisation_at_fermi_level_percent": -15, "list_of_orders": [{"order": "the ground state's order (spins opposed in 2/3 of the Cr–Fe pairs at 2.57 Å and none of the Fe–Fe pairs at 5.14 Å)", "energy_meV_per_magnetic_atom": -199}, {"order": "spins opposed in 1/3 of the Cr–Fe pairs at 2.57 Å and none of the Fe–Fe pairs at 5.14 Å", "energy_meV_per_magnetic_atom": -176}, {"order": "spins opposed in half of the Cr–Fe pairs at 2.57 Å and all of the Fe–Fe pairs at 5.14 Å", "energy_meV_per_magnetic_atom": -131}, {"order": "Cr opposed to Fe (spins opposed in all of the Cr–Fe pairs at 2.57 Å and none of the Fe–Fe pairs at 5.14 Å)", "energy_meV_per_magnetic_atom": -8.0}, {"order": "parallel spins (0.4 μB on Cr)", "energy_meV_per_magnetic_atom": 0}]}, "ground_state": {"method": "r²SCAN", "program": "dft", "energy_above_hull_meV_per_atom": 124}, "notes_on_the_results": {"notes": ["By their coarse meshes of k-points, the list's energies can be several meV off.", "The polarisation is averaged over about 0.1 eV, and is negative since it favours the minority spin.", "The crystal's relaxation began in space group R-3m with 6 atoms in the primitive cell, and didn't keep that symmetry.", "An estimate puts this formula's other structure higher. It rests on a stored DFT result in the DFT code's r²SCAN.", "Spins are opposed in all of the Cr2–Fe pairs at 2.54 Å and in all of the Cr1–Cr2 pairs at 2.56 Å.", "This is the lowest state found from 22 collinear starts. The list's distances and energies, per Cr or Fe atom, are from rougher runs with fewer k-points, on one structure from earlier in the search, far from the final one. With the two compared states relaxed and with the full k-points, this state lies 109 meV per Cr or Fe atom below parallel spins. The list leaves out further states, from +11.2 up.", "By our own fit to the orders' energies, the couplings compete. So a non-collinear order, which this search leaves out, is likely to be lower."]}}